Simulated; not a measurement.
{"formula": "SrMg2N2", "space_group": "P-3m1", "property": "point defect", "of": {"defect": "N vacancy"}, "method": {"name": "DD-RSH-CAM supercell at one k-point, with the atoms held where r²SCAN left them after a search in PBEsol, and corrected for its size", "program": "VASP 6.6.1, with our DFT code for the band gap and the permittivities, and pydefect 0.10.1 for the correction", "known_error": "Seven anion vacancies' levels were 0.2 eV from measured ones on average."}, "notes": ["Charges from +3 to +1 were calculated, in a supercell of 60 atoms whose images lie 9.6 Å apart. There, at one mean-value k-point, away from Γ, VASP relaxed six defect structures with PBEsol, and then, with r²SCAN, the best at each charge that the defect held. A relaxation stops, often at its first step in the second functional, once it is predicted to gain under 4 meV more in the first or 8 meV in the second, and that gain is counted. One that runs out of steps may have up to 50 meV left. The size correction (after Kumagai and Oba) uses a static permittivity of 14.4 to 19.1 by axis.", "A shallow level's depth isn't the hybrid's own, since the model takes its mass and permittivity from the study in r²SCAN.", "The remaining notes are on the crystal's structure and ground state.", "The gap in r²SCAN is typically 20 to 30% too narrow, by our tests."], "caution": "Some of these results are doubtful; see the notes after them.", "values": {"host_band_gap_eV": 3.33, "stable_charges": [3, 2, 1, 0], "further_charges_may_be_stable": true, "transition_levels": [{"charges": "+3/+2", "above_valence_band_eV": 0.53, "below_conduction_band_eV": 2.79}, {"charges": "+2/+1", "above_valence_band_eV": 1.37, "below_conduction_band_eV": 1.96}, {"charges": "+1/0", "above_valence_band_eV": 3.32, "below_conduction_band_eV": 0.01, "kind": "shallow donor"}]}, "structure": {"cell": {"a": 3.612, "c": 6.346}, "sites": [["Sr", "1a", 0, 0, 0], ["Mg", "2d", "1/3", "2/3", 0.3694], ["N", "2d", "1/3", "2/3", 0.7195]], "relaxed_in": "r²SCAN", "starting_structure": "a calculated one from the Materials Project"}, "ground_state": {"method": "r²SCAN", "program": "our DFT code", "energy_above_hull_meV_per_atom": 0, "magnetic_order": "none"}, "notes_on_the_results": {"notes": ["VASP then ran DD-RSH-CAM on three of the defect's structures and on the perfect cell, with the atoms held. Those are the states that were stable in r²SCAN or might become so, and the hybrid hasn't tested any other charge. The valence-band top is the perfect cell's highest level, moved by r²SCAN's step from its k-point to the true top, and the gap of 3.3 eV is DD-RSH-CAM's by our DFT code. DD-RSH-CAM's share of exact exchange falls from 100% at short range to 19% at long range, which is the inverse of the crystal's electronic permittivity, and is half way between at 0.4 Å.", "As the Fermi level rises through the gap, the defect's charge goes from +3 to +2, then +1, then 0. (+3/+2) lies 0.53 eV above the valence-band top and 2.79 eV below the conduction-band bottom. (+2/+1) lies 1.37 eV above the valence-band top and 1.96 eV below the conduction-band bottom. (+1/0) is shallow: no supercell had that charge, and a hydrogen-like model with a calculated band mass of 0.24 free-electron masses binds it by roughly 0.013 eV. No negative state was found to be stable in the gap.", "Counting from the valence-band top, the study from r²SCAN's energies, in HSE06's gap of 2.9 eV, has (+3/+2) at 0.26 eV; (+2/+1) at 1.11 eV; (+1/0) shallow, about 0.013 eV from the conduction-band bottom by a hydrogen-like model. That puts (+3/+2) 2.65 eV and (+2/+1) 1.80 eV below HSE06's conduction-band bottom.", "At a charge of +3, its 4 nearest Mg (at first 2.16 to 2.22 Å away) move by 0.1 to 0.4 Å outwards. At a charge of +2, with one unpaired electron, its 4 nearest Mg (at first 2.16 to 2.22 Å away) move about 0.25 Å outwards. At a charge of +1, its 4 nearest Mg (at first 2.16 to 2.22 Å away) move about 0.1 Å outwards.", "No run was made at a charge of 0, so a deeper state there isn't ruled out. No run was made at a negative charge, since the search stops where PBEsol shows no level of the defect's own for more electrons, so such a state isn't ruled out. No search was made for a distortion that traps its electron on the host's atoms, and one so light is taken to stay free."]}, "run_times": {"this_property": ["Our DFT code, r²SCAN DFPT permittivity and Born charges with their ground state (5 atoms, 243 k-points, further k-points of its own for the field's response): 14 s on 4 vCPUs (AMD EPYC).", "Our DFT code, RPA@r²SCAN dielectric matrix at one q-point with its ground state (5 atoms, 9 k-points, 643 empty bands, 150 eV screening cutoff): 5 s on 4 vCPUs (AMD EPYC).", "Our DFT code, DD-RSH-CAM single point (5 atoms, 196 k-points): 11 s on 16 vCPUs (AMD EPYC).", "Our DFT code, DD-RSH-CAM's screened stand-in single point with band energies (5 atoms, 196 k-points, bands at 3 k-points): 21 s on 16 vCPUs (AMD EPYC).", "Our DFT code, r²SCAN single point (5 atoms, 196 k-points): 7 s on 4 vCPUs (Intel Xeon).", "Our DFT code, HSE06 single point with band energies (5 atoms, 196 k-points, bands at 3 k-points): 18 s on 16 vCPUs (AMD EPYC).", "Our DFT code, r²SCAN single point with band energies (5 atoms, 288 k-points, bands at 4 k-points): 7 s on 4 vCPUs (Intel Xeon).", "Our DFT code, r²SCAN DFPT Γ-point phonons, permittivity and Born charges with their ground state (5 atoms, 243 k-points, further k-points of its own for the field's response): 26 s on 4 vCPUs (AMD EPYC).", "pydefect, finite-size charge corrections, 12 runs: 2 to 3 s each on 4 vCPUs, summing to 30 s.", "Its runs, timed or not, include those on the perfect crystal, and the semilocal search for the defect's structures."]}}